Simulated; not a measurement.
{"formula": "Sr2CePtO6", "space_group": "C2/m", "property": "refractive index and optical absorption", "method": {"name": "r²SCAN by independent particles, moved to HSE06's gap, without excitons, local fields, phonons or spin–orbit coupling", "program": "dft", "known_error": "In our tests on 54 crystals with direct gaps over 1.2 eV, it missed the refractive index measured below the gap by 3% on average, while Abbe numbers were about a quarter too high, and absorption near the edge was often only half the measured."}, "notes": ["If p, d or f levels of Pt form a band edge, spin–orbit coupling mixes them, which can brighten a weak or forbidden transition, though not one that parity forbids. r²SCAN misplaces the f levels of Ce, so the transitions from or to them are unreliable.", "If this gap lies between the filled and the empty d levels of Pt, excitations within that shell can absorb light far below it.", "The onsets share the error of HSE06's gap. In our three tests on gaps that end in an empty f level, HSE06 without spin–orbit coupling lay 0 to 1.1 eV above the measured optical gap.", "Coordinates of k are in the reciprocal axes of the conventional cell.", "The remaining notes are on the crystal's structure and ground state.", "In our tests on compounds of Rh, Ir, Pd, Pt or Au with oxygen or a halogen, the gap in r²SCAN was typically 30 to 50% narrower than HSE06's, which may itself be too wide.", "With spin–orbit coupling a gap in r²SCAN is usually too narrow, so it needn't be nearer the real one than the gap without."], "caution": "Some of these results are doubtful; see the notes after them.", "values": {"refractive_index_at_long_wavelengths": 2.21, "electronic_permittivity": 4.9, "refractive_index_at_589_nm": 2.3, "refractive_index_at_589_nm_by_polarisation": {"along b": 2.28, "at 11° from a": 2.3, "at 24° from c": 2.33}, "birefringence_at_long_wavelengths": 0.038, "birefringence_at_589_nm": 0.044, "abbe_number": 17, "onset_of_direct_absorption_at_1_per_μm_eV": 3.53, "onset_above_band_gap_eV": 0.35, "onset_of_direct_absorption_at_10_per_μm_eV": 3.64, "direct_absorption_at_589_nm_per_μm": 0, "efficiency_of_an_ideal_solar_cell_0.5_μm_thick_by_direct_absorption_percent": 1.4}, "structure": {"cell": {"a": 10.041, "b": 5.819, "c": 5.914, "beta": 125}, "sites": [["Sr", "4i", 0.2456, 0, 0.7338], ["Ce", "2a", 0, 0, 0], ["Pt", "2d", 0, 0.5, 0.5], ["O", "4i", 0.2632, 0, 0.1808], ["O", "8j", 0.0455, 0.2599, 0.3088]], "relaxed_in": "r²SCAN", "starting_structure": "a calculated one, made by putting other elements into a structure from the Materials Project or the Crystallography Open Database and relaxing it with the learned potential PET-OMat"}, "ground_state": {"method": "r²SCAN", "program": "dft", "energy_above_hull_meV_per_atom": 6, "magnetic_order": "none"}, "notes_on_the_results": {"notes": ["Every transition is moved up by 1.65 eV, which makes the least direct gap 3.32 eV, as in HSE06. The band gap in HSE06 is 3.18 eV, and without phonons nothing is absorbed between the two.", "The transition across r²SCAN's least direct gap, at the zone-boundary point k = (1, 0, 0), is forbidden or nearly so: its Kane energy 2|p|²/m is under 0.01 eV. The first transition at that point whose mean Kane energy is 1 eV or more lies 2.58 eV higher.", "The polarisations' onsets lie close together: their spread, from where one reaches 1 per μm to where all do, is 0.03 eV.", "Up to 10 eV, the mean ε₂, smoothed by 0.1 eV, has peaks of 3.3 at 4.0 eV, 6.1 at 6.6 eV, 5.9 at 7.6 eV and 5.2 at 9.3 eV.", "Sunlight (AM1.5G) offers 1.1 mA/cm² above the band gap of 3.18 eV, of which a film 500 nm thick on a mirror, with no reflection at its front, absorbs 0.5 by direct transitions. With only the radiative loss of a perfect absorber with that gap, a film's efficiency would be 1.4%.", "Spin–orbit coupling, which is left out, narrows the least direct gap by 0.22 eV, and may move the onsets by as much.", "The remaining notes are on the crystal's structure and ground state.", "The crystal lies 6 meV per atom above another structure of this formula, one from Alexandria in space group P2_1/c."]}, "run_times": {"this_property": ["HSE06 single point with band energies (10 atoms, 4×4×4 k-mesh, bands at 2 k-points): 52 s on 16 vCPUs (Intel Xeon).", "r²SCAN single point with independent-particle optics (10 atoms, 5×5×5 k-mesh, 101 bands, k·p interpolation between the k-points): 88 s on 4 vCPUs (Intel Xeon).", "r²SCAN single point with independent-particle optics (10 atoms, 5×5×5 k-mesh, 1 k-point for the optics, 42 empty bands): 26 s on 4 vCPUs (Intel Xeon).", "Together these used 21 vCPU-minutes."]}}